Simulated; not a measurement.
{"formula": "In4Sn3O12", "space_group": "P1", "property": "point defect", "of": {"defect": "interstitial In"}, "method": {"name": "HSE06 supercell at one k-point, with the atoms held where r²SCAN left them after a search in PBEsol, and corrected for its size", "program": "VASP 6.6.1, with our DFT code for the band gap and the permittivities, and pydefect 0.10.1 for the correction", "known_error": "This sort of defect wasn't checked systematically, but donors' levels deeper than 0.1 eV were 0.3 eV from measured ones on average, and anion vacancies' 0.5 eV."}, "notes": ["Charges from +3 to +1 were calculated, in a supercell of 76 atoms whose images lie 9.5 Å apart. There, at one mean-value k-point, away from Γ, VASP relaxed eight defect structures with PBEsol, and then, with r²SCAN, the best at each charge that the defect held. A relaxation stops, often at its first step in the second functional, once it is predicted to gain under 4 meV more in the first or 8 meV in the second, and that gain is counted. One that runs out of steps may have up to 50 meV left. The size correction (after Kumagai and Oba) uses a static permittivity of 15.9 to 19.7 by axis.", "VASP then ran HSE06 on three of the defect's structures and on the perfect cell, with the atoms held. Those are the states that were stable in r²SCAN or might become so, and the hybrid hasn't tested any other charge. The valence-band top is the perfect cell's highest level, moved by r²SCAN's step from its k-point to the true top, and the gap of 2.7 eV is HSE06's by our DFT code. These values leave out spin–orbit coupling, which hardly changes the ground state's gap.", "Each charge's spin was chosen in PBEsol, at a k-point that splits degenerate levels, so a higher one may be the true one. Only its likeliest places were calculated, so a lower one may have been missed. Only the nearest neighbours are listed, so longer bonds may be left out.", "The remaining notes are on the crystal's structure and ground state.", "The gap of an oxide of Zn, Cd, In or tetravalent Sn in r²SCAN is often half the real one."], "caution": "Some of these results are doubtful; see the notes after them.", "structure": {"cell": {"a": 6.184, "b": 6.242, "c": 6.273, "alpha": 99.47, "beta": 99.46, "gamma": 99.46}, "sites": [["In", "1a", 0, 0, 0], ["In", "1a", 0.0924, 0.5525, 0.2547], ["In", "1a", 0.5343, 0.2897, 0.18], ["In", "1a", 0.7058, 0.8153, 0.4666], ["Sn", "1a", 0.2558, 0.0831, 0.5444], ["Sn", "1a", 0.3968, 0.6902, 0.8627], ["Sn", "1a", 0.7922, 0.3746, 0.7243], ["O", "1a", 0.0781, 0.5859, 0.9063], ["O", "1a", 0.2159, 0.2647, 0.294], ["O", "1a", 0.3022, 0.7595, 0.5544], ["O", "1a", 0.3403, 0.0032, 0.9568], ["O", "1a", 0.4521, 0.373, 0.7511], ["O", "1a", 0.478, 0.6252, 0.1739], ["O", "1a", 0.574, 0.105, 0.4609], ["O", "1a", 0.7147, 0.7684, 0.8058], ["O", "1a", 0.8106, 0.2736, 0.0248], ["O", "1a", 0.8144, 0.4975, 0.4479], ["O", "1a", 0.9856, 0.1179, 0.6822], ["O", "1a", 0.9841, 0.8667, 0.2874]], "relaxed_in": "r²SCAN", "starting_structure": "a calculated one from the Materials Project"}, "values": {"host_band_gap_eV": 2.75, "stable_charges": null, "transition_levels": [{"charges": "+3/+2", "above_valence_band_eV": null, "below_conduction_band_eV": null}, {"charges": "+2/+1", "above_valence_band_eV": null, "below_conduction_band_eV": null}, {"charges": "+1/0", "above_valence_band_eV": null, "below_conduction_band_eV": null}]}, "ground_state": {"method": "r²SCAN", "program": "our DFT code", "energy_above_hull_meV_per_atom": 40, "magnetic_order": "none"}, "notes_on_the_results": {"notes": ["A carrier is widely spread in the hybrid. In so small a cell its exchange with itself and the size correction then make its level too deep, so that isn't settled.", "As the Fermi level rises through the gap, the defect's charge seems to go from +3 to +2, then +1, then 0. (+3/+2) isn't settled, and came out 2.57 eV above the valence-band top and 0.18 eV below the conduction-band bottom. (+2/+1) isn't settled: at a charge of +1, a further electron may well be held like the one before it, but this method can't show by how much. (+1/0) isn't settled: at a charge of +1, a further electron may well be held like the one before it, but this method can't show by how much. It isn't known whether the defect can turn negative.", "Counting from the valence-band top, the study from r²SCAN's energies, in the same gap, has (+3/+2) shallow, about 0.079 eV from the conduction-band bottom by a hydrogen-like model; (+2/+1) shallow, about 0.035 eV from the conduction-band bottom by a hydrogen-like model; (+1/0) shallow, under 0.01 eV from the conduction-band bottom by a hydrogen-like model.", "At a charge of +3, it has 6 O at 2.11 to 2.18 Å. At a charge of +2, with one unpaired electron, it has 6 O at 2.09 to 2.14 Å.", "At a charge of +2 a carrier has a wide orbital, which in so small a cell gains up to 0.14 eV too much by exchange with itself, so it may be bound that much less.", "HSE06 often makes so wide a gap too narrow, by a few tenths of an eV or, in the widest, by over 2 eV, so levels may lie further from one edge or both than is given, and one just inside the true gap may be missed.", "Another form of this crystal is 1 meV per atom lower, so this one may be unstable to a distortion that this supercell can't hold."]}, "run_times": {"this_property": ["Our DFT code, r²SCAN single point (19 atoms, 48 k-points): 17 s on 4 vCPUs (AMD EPYC).", "Our DFT code, HSE06 single point with band energies (19 atoms, 48 k-points, bands at 1 k-point): 2.6 min on 16 vCPUs (AMD EPYC).", "Our DFT code, r²SCAN single point with band energies (19 atoms, 100 k-points, bands at 4 k-points): 13 s on 16 vCPUs (AMD EPYC).", "Our DFT code, r²SCAN DFPT Γ-point phonons, permittivity and Born charges with their ground state (19 atoms, 75 k-points, further k-points of its own for the field's response): 5.1 min on 16 vCPUs (AMD EPYC).", "pydefect, finite-size charge corrections, 14 runs: 2 s each on 4 vCPUs, summing to 28 s.", "Its runs, timed or not, include those on the perfect crystal, and the semilocal search for the defect's structures."]}}